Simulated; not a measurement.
{"step": "CH3CO* → CH3C* + O*", "face": "Ru(0001)", "about": "Part of a network of reactions for the thermal atomic layer deposition of Ru on itself. The slab was cut from the crystal at rev-vdW-DF2's lattice (a = 2.711, c = 4.276 Å), and is 6.4 Å thick, with its lowest 50% of atoms held. In rev-vdW-DF2's tests of this slab with Cl, CO and an adatom, a finer k-mesh than the energies' moved an energy of adsorption by up to 0.01 eV (0.5%), a wider cell (where the site was the same) by 0.01 eV (0.6%), and more held layers by 0.07 eV (3.3%), where the percentages are of those energies' mean size.", "method": "Plane-wave PAW DFT in our DFT code. rev-vdW-DF2 made the structures and vibrations, from starts that learned potentials proposed, and r²SCAN+rVV10, optB88-vdW and RPBE are single points on those structures. optB88-vdW is close kin to rev-vdW-DF2, so their agreement shows little, and RPBE has no dispersion, so it binds large fragments too weakly. A star marks what is adsorbed. Each fragment is alone in its cell on a clean face, where a film that grows is crowded and rough. Energies are electronic, with no zero-point energy unless they say so. The slab is Ru64, with its lowest 32 atoms held, in a cell of 1.02 nm² by 22.5 Å, with a dipole correction. Its k-mesh is 2×2 shifted for structures and 3×3 shifted for energies, which are extrapolated from a Gaussian smearing of 0.2 eV. Each energy had a search for lower electronic states. rev-vdW-DF2's also tested for a magnet, and the other methods have spin only where it found one. Wavenumbers are with the slab held still, so by the reduced mass the stretch of a bond to one of its atoms is too low, by up to about half where that atom is much the lighter. Reactants and products are each at their lowest found, and apart, from runs that aren't among those timed here. Atoms count as bonded within 1.22 times the sum of their covalent radii plus 0.1 Å, and hollows of different stacking aren't told apart.", "search": "The learned potential PET-MAD began 18 scans and 40 guesses with the bonds half made, and refined the lowest, which it also tried at 24 other places. Another learned potential climbed from 32 copies of the lowest tops. DFT tried 4 of the lowest paths, and a lower one may exist. Moves between sites and conformers are taken to be faster than the step. One calculator jumped between all these structures, which is the likely cause of any warning on its trajectory's energy.", "known_errors": ["Against 15 barriers of small molecules on Ru, Rh, Ir and NiAl, derived from measurements (three are those of functionals that match molecular beams, one of them RPBE), the mean absolute error was 0.41 eV (46% of the mean size) in rev-vdW-DF2, 0.50 (55%) in r²SCAN+rVV10, 0.35 (39%) in optB88-vdW and 0.16 (18%) in RPBE. On average rev-vdW-DF2 put the 7 from the gas 0.56 eV (77%) too low, the 5 splittings on the surface 0.29 eV (31%) too low and the 3 recombinations 0.28 eV (22%) too high. In rev-vdW-DF2, 29 differences between them of over 0.2 eV (0.87 on average) were 58% off, and 86% had the right sign. So rev-vdW-DF2 missed our pass mark (0.2 eV and 25%, with differences under 50% off and 85% right in sign). RPBE met it. Trends between faces are barely tested. No measured case had a halogen, a precursor or a large ligand, or was on Mo or a silicide.", "A random 162 steps were searched again on PET-MAD alone, about three times as hard and from another seed. In rev-vdW-DF2 its top was over 0.1 eV lower (about 14% of a typical barrier) in 24, and that much higher in 11. Only 10 of the lower ones were converged saddles that lead to the products, and those were at most 0.5 eV lower.", "As a test of the program alone, VASP made r²SCAN+rVV10 single points on the same structures for 1099 steps of smaller fragments without spin. Its barriers differed from our DFT code's by a mean 0.004 eV (0.6% of their mean size), and by at most 0.03."], "outcome": "The top is a saddle that was converged on DFT's forces, with a negative curvature along its mode. DFT relaxations from its two sides gave the structures before and after it. Those could stop at 0.05 eV/Å, so either may be a shelf and no true minimum.", "top_above_the_reactants_eV": {"rev-vdW-DF2": 0.81, "r²SCAN+rVV10": 0.86, "optB88-vdW": 0.85, "RPBE": 0.96, "range": "0.15 eV, 17% of their mean size (0.05 eV without RPBE)"}, "reaction_energy_eV": {"rev-vdW-DF2": -1.22, "r²SCAN+rVV10": -1.37, "optB88-vdW": -1.17, "RPBE": -0.98, "range": "0.39 eV, 33% of their mean size (0.20 eV without RPBE)", "signs": "agree"}, "rates": {"about": "By transition-state theory, at kT/h over the highest in free energy of the top and the two sides, with no tunnelling, diffusion or count of equivalent paths. Where two fragments meet, a constant is per site, and is to be multiplied by both coverages. The adsorbate's atoms vibrate harmonically on a rigid slab, with imaginary modes and those under 50 cm⁻¹ raised to that, which understates the entropy of what is loosely bound.", "°C": [200, 300, 400], "forward": {"rev-vdW-DF2_zero_point_change_to_the_top_eV": -0.06, "rev-vdW-DF2_prefactor_over_the_top_at_300_°C_per_s": "9.7e+11", "log10_rate_constant_per_s": {"rev-vdW-DF2": [4.0, 5.4, 6.4], "r²SCAN+rVV10": [3.4, 5.0, 6.0], "optB88-vdW": [3.6, 5.1, 6.1], "RPBE": [2.3, 4.0, 5.3], "range": [1.7, 1.4, 1.1], "range_without_RPBE": [0.6, 0.4, 0.4]}}, "backward": {"rev-vdW-DF2_zero_point_change_to_the_top_eV": -0.02, "rev-vdW-DF2_prefactor_over_the_top_at_300_°C_per_s": "4.3e+12", "log10_rate_constant_per_s": {"rev-vdW-DF2": [-8.8, -5.0, -2.4], "r²SCAN+rVV10": [-10.9, -6.8, -3.9], "optB88-vdW": [-8.7, -4.9, -2.3], "RPBE": [-7.9, -4.3, -1.7], "range": [3.0, 2.5, 2.2], "range_without_RPBE": [2.2, 1.9, 1.6]}}}, "in_rev-vdW-DF2": {"apart": {"CH3CO*": "C to 1 Ru; O to 1 Ru", "CH3C*": "C to 3 Ru", "O*": "O to 3 Ru"}, "along_the_path": {"before": {"eV_against_the_top_on_the_structures_mesh": -0.81, "parting_C5–O6_Å": 1.32, "bonded": "C to 2 Ru; O to 2 Ru"}, "top": {"eV_against_the_top_on_the_structures_mesh": 0.0, "parting_C5–O6_Å": 1.84, "bonded": "C to 2 Ru; O to 2 Ru"}, "after": {"eV_against_the_top_on_the_structures_mesh": -1.31, "parting_C5–O6_Å": 2.89, "bonded": "C to 3 Ru; O to 3 Ru"}}, "at_the_top": {"bonds_to_the_slab_Å": {"C5–Ru(s)": [1.97, 2.03], "O6–Ru(s)": [2.0, 2.11]}, "own_bonds_Å": {"C1–H2": 1.1, "C1–H3": 1.1, "C1–H4": 1.1, "C1–C5": 1.48}, "bader_charge_e": -0.86, "bader_charges_e": {"C1": 0.05, "H2": 0.04, "H3": 0.04, "H4": 0.04, "C5": -0.23, "O6": -0.8}, "work_function_eV": {"clean": 5.3, "with_it": 4.92}, "d_band_centre_of_the_bonded_atoms_when_clean_eV": -1.46, "largest_move_of_a_slab_atom_Å": 0.15, "wavenumbers_cm-1": "519i 96 153 173 254 307 399 413 503 946 968 1119 1328 1389 1401 2925 2990 3003", "structure_Å": "C1 0.00 0.00 3.02; H2 0.44 -1.00 3.16; H3 0.62 0.73 3.57; H4 -1.02 0.01 3.44; C5 0.00 0.31 1.57; O6 -1.03 1.83 1.54; Ru(s) 1.31 0.37 0.10; Ru(s) -1.44 0.32 0.13; Ru(s) -0.08 2.77 0.05"}}, "run_times": ["a search for a fragment's poses with the learned potential PET-MAD (70 atoms): 197 s on 16 vCPUs (AMD EPYC).", "a search for a step's saddles with the learned potential PET-MAD (70 atoms): 755 s on 16 vCPUs (AMD EPYC).", "rev-vdW-DF2 search for a saddle and its ends in our DFT code, with the learned potential PET-MAD choosing the steps, 2 runs (70 atoms): 305 to 481 s each on 16 vCPUs (AMD EPYC).", "rev-vdW-DF2 relaxation of a slab in our DFT code (64 atoms): 29 s on 16 vCPUs (AMD EPYC).", "rev-vdW-DF2 single point on a slab in our DFT code, with a search for lower electronic states, 3 runs (64 to 70 atoms): 16 to 310 s each on 16 vCPUs (AMD EPYC).", "r²SCAN+rVV10 single point on a slab in our DFT code, with a search for lower electronic states, 2 runs (64 to 70 atoms): 130 to 144 s each on 16 vCPUs (AMD EPYC).", "optB88-vdW single point on a slab in our DFT code, with a search for lower electronic states, 2 runs (64 to 70 atoms): 32 to 47 s each on 16 vCPUs (AMD EPYC).", "RPBE single point on a slab in our DFT code, with a search for lower electronic states, 2 runs (64 to 70 atoms): 24 to 37 s each on 16 vCPUs (AMD EPYC).", "searches for saddles and their ends with a learned potential, and not DFT (70 atoms): 14 s on one shared H100.", "rev-vdW-DF2 force constants of an adsorbate by finite differences in our DFT code (70 atoms): 503 s on 16 vCPUs (AMD EPYC)."]}